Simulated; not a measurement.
{"material": "amorphous La₅₀Nb₅₀ oxide", "nominal_atomic_percent": {"La": 16.67, "Nb": 16.67, "O": 66.67}, "how_its_cells_were_made": "The learned potential PET-MAD-S 1.6 cooled 6 melts of about 102 atoms (starting temperature 3600 to 4300 K) at 80 to 94 K/ps, with its pressure corrected to DFT's, to 45% of their starting temperature, and then to 300 K in a few ps. VASP, in r²SCAN+rVV10 without spin, then relaxed each glass's atoms and volume at 0 K. Springs kept the hot anions from pairing. So fast a quench leaves more disorder than a real glass has, and the composition may really crystallise or unmix.", "cell": "Number 4 of 6. One cell's values scatter about the glass's.", "atoms_in_the_cell": {"La": 17, "Nb": 17, "O": 68}, "structure": {"method": "A learned potential's quench, last relaxed in r²SCAN+rVV10 by our DFT code.", "cubic_cell_side_angstrom": 11.438, "positions_angstrom": {"La": [[10.3, 4.05, 1.39], [2.12, 9.33, 9.63], [9.18, 0.12, 7.7], [9.93, 11.31, 4.05], [10.8, 4.11, 8.12], [1.56, 0.35, 6.25], [10.93, 8.29, 6.5], [2.38, 6.03, 3.96], [6.75, 1.06, 2.15], [1.49, 11.25, 1.49], [6.18, 7.0, 4.96], [4.82, 6.37, 9.4], [6.51, 10.03, 9.59], [4.66, 9.01, 1.44], [5.94, 2.78, 7.91], [2.76, 3.57, 0.44], [4.68, 3.22, 4.42]], "Nb": [[8.11, 7.08, 8.02], [7.6, 7.24, 1.09], [0.96, 1.3, 9.66], [10.13, 8.21, 10.35], [6.22, 10.76, 5.63], [9.7, 11.4, 0.14], [8.5, 2.65, 10.22], [3.61, 8.94, 6.54], [9.99, 5.67, 4.46], [1.93, 7.1, 0.75], [1.36, 2.85, 3.58], [10.7, 8.28, 2.34], [2.6, 3.79, 7.2], [3.77, 11.18, 3.83], [6.27, 3.98, 0.67], [4.53, 0.58, 11.03], [8.6, 2.93, 4.95]], "O": [[4.71, 5.47, 4.53], [6.79, 6.03, 7.2], [2.32, 9.17, 0.65], [9.78, 4.0, 10.36], [1.2, 3.09, 10.16], [2.63, 1.06, 11.13], [6.29, 8.01, 0.05], [4.05, 2.48, 6.64], [4.06, 4.43, 8.37], [5.01, 2.26, 0.46], [0.34, 1.45, 4.39], [9.94, 6.46, 2.54], [8.55, 1.71, 3.49], [1.01, 7.71, 2.59], [9.24, 9.87, 10.24], [5.71, 9.03, 6.3], [9.88, 4.2, 5.81], [4.8, 4.98, 0.03], [6.06, 3.49, 2.44], [10.87, 10.2, 1.7], [11.31, 8.47, 8.96], [2.09, 10.43, 3.83], [10.85, 10.68, 6.27], [8.61, 11.21, 1.59], [1.99, 0.11, 8.63], [10.29, 8.89, 4.01], [8.36, 2.59, 8.34], [1.4, 5.14, 7.66], [8.82, 6.96, 10.04], [4.25, 10.11, 10.46], [0.26, 11.22, 10.8], [3.88, 10.82, 5.93], [8.34, 0.65, 10.21], [5.59, 0.76, 4.4], [0.98, 2.32, 1.8], [7.83, 2.68, 0.69], [6.62, 7.86, 9.04], [2.91, 3.85, 2.77], [2.93, 1.51, 4.12], [6.78, 3.63, 10.1], [10.72, 1.47, 8.87], [1.36, 2.43, 7.62], [3.92, 11.39, 1.91], [0.19, 4.32, 3.49], [3.42, 6.96, 1.88], [5.05, 9.72, 3.73], [8.66, 8.79, 7.46], [8.72, 6.76, 5.17], [6.9, 3.2, 5.62], [2.28, 3.95, 5.3], [6.73, 0.08, 7.27], [9.12, 8.35, 0.95], [7.66, 5.38, 0.84], [9.8, 6.26, 7.76], [5.26, 0.98, 9.43], [10.15, 1.74, 0.29], [3.51, 7.6, 5.36], [1.8, 9.33, 6.91], [0.03, 7.79, 0.18], [7.82, 10.47, 4.87], [6.07, 11.07, 0.38], [3.92, 8.34, 8.28], [0.14, 6.5, 5.07], [1.17, 5.37, 0.89], [2.76, 7.04, 10.49], [9.36, 1.51, 5.91], [8.97, 4.24, 3.46], [6.75, 7.57, 2.65]]}}, "density": {"method": "The volume that VASP's r²SCAN+rVV10 gave after the learned potential's quench.", "known_error": "It was 4% from the measured density (root mean square) in 45 oxide glasses and dense films.", "g_per_cm3": 5.58}, "thermal_conductivity": {"method": "Calculated by the harmonic theory of Allen and Feldman, in r²SCAN+rVV10 without spin, by our plane-wave PAW DFT code. That relaxed the cell's atoms again at its volume, to 0.003 eV/Å, and found its force constants by perturbation theory, at 500 eV and Γ. They were interpolated to 4×4×4 wavevectors, with the long-ranged forces of the Born charges. A mode's diffusivity sums its couplings to the others by the heat flux, and we gave that sum's delta function a Gaussian's standard deviation of 0.94 meV, which is four spacings of the lower half of the modes. The modes have Bose–Einstein statistics, and the structure is frozen at every temperature. Anharmonicity, the long free paths of sound waves, any electrons' heat and a film's interfaces are left out.", "known_error": "It usually reads low, and it failed its check on films. For about 55 bulk oxide glasses at room temperature, it gave a median 0.8 of the measured value, and 0.65 to 1.1 for eight in ten. About a quarter of those were measured as diffusivities, which we multiplied by our own heat capacities. For 19 oxide and nitride films the median was 0.8 too, but that range was 0.5 to 1.6, and it predicted the changes between one laboratory's films no better than assuming none. In–Zn and In–Ga–Zn oxides read 0.45 to 0.75, and no oxide of Hf or Zr could be checked. Other temperatures are nearly unchecked, and the cold values can be much lower still, as Si₃N₄'s was at 100 K.", "at_300_k_w_per_m_k": 0.697, "along_x_y_and_z_at_300_k_w_per_m_k": [0.687, 0.721, 0.684], "by_temperature_w_per_m_k": {"100 K": 0.389, "150 K": 0.51, "200 K": 0.595, "250 K": 0.655, "300 K": 0.697, "400 K": 0.75, "500 K": 0.78, "600 K": 0.798}}, "dielectric_response": {"method": "Perturbation theory in r²SCAN+rVV10 by our DFT code, on a shifted 2×2×2 mesh, with the ions' part from the harmonic modes at Γ. One soft mode can dominate that part in a cell.", "known_error": "These weren't themselves checked against measurements. In 356 oxide cells both constants were a median 2% above those of a method in VASP, whose static constant erred by about 25% against measured oxides. That one was 1.6 to 1.8 times too high for five of nine films with much La or Zr, and only 0.4 to 0.6 of the four highest measured constants, those of Nb₂O₅, SrTa₂O₆, LaLuO₃ and a bismuth borate.", "electronic_dielectric_constant": 4.37, "static_dielectric_constant": 23.7, "mean_born_charges_e": {"La": 4.39, "Nb": 5.44, "O": -2.46}}, "run_times": ["r²SCAN+rVV10 relaxation, perturbation theory with a field and Allen–Feldman sums in our DFT code (102 atoms): 663 s on 16 vCPUs (AMD EPYC)."]}